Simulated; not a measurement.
{"formula": "CoPdRh2O6", "space_group": "Cmmm", "property": "band gap", "method": {"name": "HSE06, without phonons or spin–orbit coupling", "program": "dft", "known_error": "In our tests HSE06 left no gap in two magnets that are measured to have one of about 1 eV or more."}, "notes": ["The calculation keeps the crystal's symmetry, so it could miss a gap that needs orbitals or charges to order, or atoms to pair.", "Spin–orbit coupling, which is left out, can open a gap in a partly filled 4d or 5d shell.", "An atomic sphere holds only a third to three quarters of a 4d or 5d ion's spin.", "The remaining notes are on the crystal's structure and ground state.", "r²SCAN+U can choose the wrong magnetic order, or give one to a crystal that really has none."], "caution": "The crystal's structure or ground state is in some doubt; see the notes after the results.", "structure": {"cell": {"a": 7.07, "b": 9.93, "c": 3.104}, "sites": [["Co", "2a", 0, 0, 0], ["Pd", "2b", 0.5, 0, 0], ["Rh", "4f", 0.25, 0.25, 0.5], ["O", "4j", 0, 0.1484, 0.5], ["O", "8p", 0.2016, 0.368, 0]], "relaxed_in": "r²SCAN+U (U = 2.3 eV on Co)", "starting_structure": "a calculated one from the Open Quantum Materials Database"}, "values": {"band_gap_eV": 0.0, "sizes_of_the_largest_moments_within_atomic_spheres_μB": {"Co": 2.62, "Rh": 0.43, "Pd": 0.19}}, "ground_state": {"method": "r²SCAN+U", "program": "dft", "energy_above_hull_meV_per_atom": 60, "band_gap_eV": 0.0, "magnetic_order": "ferrimagnetic"}, "notes_on_the_results": {"notes": ["Neither spin has a gap at the Fermi level in HSE06.", "The remaining notes are on the crystal's structure and ground state.", "The crystal comes out as a metal with its U, which suits insulators: a U favours moments, and an order of charges or orbitals that would open a gap can be missed.", "The ground state leaves out spin–orbit coupling, which is strong on Rh, and can change or remove the moments, and with them the order and any gap."]}, "run_times": {"this_property": ["HSE06 single point with band energies, 2 runs (10 atoms, 150 k-points, bands at 13 k-points, spin-polarised): 30 to 51 s each on 16 vCPUs (AMD EPYC).", "PBEsol+U single point, 6 runs (10 atoms, 45 k-points, spin-polarised): 7 to 8 s each on 4 vCPUs (Intel Xeon), summing to 44 s.", "PBEsol+U search for the lowest filling of the orbitals (10 atoms, 45 k-points, spin-polarised, light settings): 98 s on 4 vCPUs (Intel Xeon).", "Together these used 31 vCPU-minutes."]}}